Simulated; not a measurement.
{"formula": "TlCdPaBr6", "space_group": "P-31c", "property": "magnetic ground state among collinear orders", "method": {"name": "r²SCAN+rVV10", "program": "dft", "known_error": "On compounds of Ce, Yb and the actinides in our tests, it told rightly whether a magnet has a net moment or is an antiferromagnet in 29 of 41, and gave moments to 30 of 43 that have no magnetic order. Its competing phases and elements may have used any of our builds. Put on one zero, their energies agreed within 0.13 meV per atom in nine of ten, but about one magnetic run in fifty ended in another state."}, "notes": ["The moments are spins alone, and a site's is that within a sphere whose radius is about 0.4 of its atom's shortest bond.", "The values with spin–orbit coupling rest on a further run, with no atom moved and the spins started along c. All the others leave it out.", "Few compounds of Pa have been made, so a missing competing phase is likelier than usual.", "A partly filled 5f shell has several states in r²SCAN, and a calculation can end in one that is up to 0.1 eV per atom above the lowest, with another gap and another ranking of the magnetic orders.", "The moments on protactinium are the spins alone, without the orbital moment, which opposes the spin and is usually as large or larger. The real moments on protactinium, and their order, may be quite different, or they may vanish.", "The fillings of the 5f orbitals in these states weren't compared, so some of the difference between them may not be a coupling of the spins.", "r²SCAN puts the filled 5f levels of protactinium too high and the empty ones too low, so the real gap may be much wider than r²SCAN's, as it was by 1.5 to 2 eV in our tests of three dioxides."], "caution": "Some of these results are doubtful; see the notes after them.", "values": {"magnetic_order": "ferromagnetic", "kind_of_order_is_decided_in_this_method": true, "net_moment_μB_per_formula_unit": 2.0, "magnetisation_T": 0.073, "site_moments_μB": {"Cd": 0.31, "Pa": 1.16}, "with_spin_orbit": {"sizes_of_spin_moments_μB": {"Cd": 0.31, "Pa": 1.07}, "net_spin_moment_μB_per_formula_unit": 1.93}, "without_it_on_the_same_k_points": {"sizes_of_spin_moments_μB": {"Cd": 0.31, "Pa": 1.16}, "net_spin_moment_μB_per_formula_unit": 2.0}, "list_of_orders": [{"order": "parallel spins", "energy_meV_per_magnetic_atom": 0}, {"order": "spins opposed in all of the Pa–Pa pairs at 7.63 Å", "energy_meV_per_magnetic_atom": 49}, {"order": "spins opposed in 1/3 of the Pa–Pa pairs at 7.63 Å", "energy_meV_per_magnetic_atom": 130}]}, "structure": {"cell": {"a": 7.719, "c": 12.399}, "sites": [["Tl", "2c", "1/3", "2/3", 0.25], ["Cd", "2b", 0, 0, 0], ["Pa", "2d", "2/3", "1/3", 0.25], ["Br", "12i", 0.0448, 0.3581, 0.6189]], "relaxed_in": "r²SCAN+rVV10", "starting_structure": "a calculated one from the Alexandria database"}, "ground_state": {"method": "r²SCAN+rVV10", "program": "dft", "energy_above_hull_meV_per_atom": 145}, "notes_on_the_results": {"notes": ["By their coarse meshes of k-points, the list's energies can be several meV off.", "This is the lowest state found from 14 collinear starts. The list's distances and energies, per Pa, are from rougher runs with fewer k-points, on one structure close to the final one. With the two compared states relaxed and with the full k-points, the best other state lies 50 meV per Pa higher. In the list, the states at +49 and +130 are metals."]}}